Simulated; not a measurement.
{"material": "amorphous SiO₂/largely crystalline HfO₂ with an oxide layer of 50% Ce and 50% Zr", "family": "dipole layers between amorphous silica and largely crystalline hafnia", "design": {"dopant": "Ce", "codopant": "Zr", "share": 50}, "added_cations_1e14_per_cm2": {"Ce": 3.63, "Zr": 3.63}, "method": "Learned potentials made this structure. NEP89 quenched the two films, and PET-MAD relaxed them, and then, with every mass set to 25 u, melted the middle of the stack at 5000 K, held it at 3200 K for 4.5 ps, cooled it to 1400 K in 9 ps and then to 100 K, and relaxed it. r²SCAN at 500 eV (PAW, Γ point, dipole correction) then relaxed it for up to 12 steps, towards 0.12 eV/Å. Atoms tagged 0 stayed where the potentials put them, and those tagged 2 moved as one body. The undoped stacks' and crystalline oxides' values were calculated beforehand in the DFT code, with the same PAW files. A threshold shift is the vacuum step of a blank, which is the same stack with a layer of HfO₂, less this stack's.", "check_against_measurements": "This method missed its check: for six elements, differences between mean shifts were 0.32 V off, where 0.25 was allowed and predicting no change gives 0.44. That supports a large change's direction, and not its size. The other quantities are unchecked. No measured shift was compared for Ce. No measured shift was compared for Zr.", "limits": "There is no silicon channel, gate metal or fixed charge, and the layer was put at the interface by hand. The potentials have no explicit long-range electrostatics. PET-MAD's energies favour large dipoles more than r²SCAN's do, so it probably exaggerates differences between layers. The slab's free faces can set its gap. The melt's height is fixed by an assumed volume for each oxide, which the added thickness mostly repeats.", "note": "This is one small glass. Its step scatters from glass to glass by 0.6 to 1.2 V, depending on the layer, so only the mean of many is a prediction. A state's shares are as the DFT code divides it among the atoms, and another division would give other shares.", "zero_of_the_shifts": "The blank only adds HfO₂ to HfO₂, which should shift nothing, yet its vacuum step lies 0.26 ± 0.05 V from that of the stack with no layer, for an unknown cause. So the zero of these shifts is unsure by about that much, and those from the blank were mostly more negative than the measured ones.", "threshold_shift_of_all_cells_V": {"mean": -0.404, "standard_error": 0.06, "cells": 124, "mean_from_the_stack_with_no_layer": -0.144}, "r2SCAN": {"vacuum_step_hafnia_less_silica_eV": -1.308, "slab_gap_eV": 1.609, "highest_filled_state_shares": {"Si": 0.0, "O": 0.94, "Hf": 0.06, "Ce": 0.0, "Zr": 0.0}, "lowest_empty_state_shares": {"Si": 0.0, "O": 0.04, "Hf": 0.0, "Ce": 0.95, "Zr": 0.0}, "threshold_shift_V": 0.147, "largest_force_left_eV_per_angstrom": 0.464, "dopants": {"Ce": {"effective_coordination_number": 5.32, "oxygen_bond_angstrom": 2.243, "share_of_its_oxygens_on_Si": 0.33, "share_of_its_oxygens_on_Hf": 0.67}, "Zr": {"effective_coordination_number": 5.73, "oxygen_bond_angstrom": 2.098, "share_of_its_oxygens_on_Si": 0.3, "share_of_its_oxygens_on_Hf": 0.65}}, "Si_O_Si_bridges": 42, "oxygens_on_one_Si": 12, "O_O_bonds": 0}, "structure_from_the_learned_potentials": {"cell_angstrom": [10.5, 10.5, 30.0], "elements": "Si Si O O Si O Si O Si Si O O O O O O Si O O Si O O Si O O O O O Si O O O O Si O O Si Si O O Si O Si Si O O Si Si O O O O O O Si O O O O O O O Si O O Si O Si Si O O Si O O O O O O Hf O Hf O O O Hf O O O O O O O Hf O O Hf O O O Hf O Hf Hf Hf Hf O Hf O Hf Hf O Hf O O O O O Hf O O Hf Hf O O Hf Hf O O O O O O O O O Hf Hf O O O Hf O Hf Hf O O O Ce O Zr O Zr O O Ce O Ce O O O O O O O Ce Zr Zr O", "tags": "010100001110000111011110010011111110011000011100010101100011100111101110222111122111211111221222111121221221211221212112212121111211122211211112111111111111111111111111", "positions_angstrom": [[4.026, 0.804, 6.336], [7.996, 2.563, 12.303], [7.85, 9.579, 5.49], [8.205, 5.776, 10.331], [6.425, 9.243, 6.247], [7.815, 1.216, 8.703], [9.622, 6.257, 6.165], [5.628, 2.714, 8.983], [3.958, 0.594, 12.612], [2.813, 2.6, 10.934], [2.647, 6.106, 11.913], [0.784, 2.546, 5.645], [5.471, 4.987, 5.696], [0.204, 5.222, 5.464], [9.85, 6.064, 7.784], [2.506, 10.399, 12.298], [7.17, 2.539, 9.33], [2.076, 9.824, 9.663], [6.724, 6.075, 7.757], [7.184, 5.311, 9.126], [10.276, 4.297, 9.772], [3.508, 3.924, 10.314], [9.453, 4.932, 11.014], [9.876, 7.841, 5.818], [8.093, 5.905, 5.655], [5.129, 9.964, 12.526], [2.8, 4.302, 5.584], [1.184, 4.244, 7.657], [9.59, 8.692, 14.106], [9.14, 3.748, 12.108], [10.493, 5.931, 11.745], [2.125, 1.886, 9.63], [9.653, 1.836, 14.842], [4.714, 4.035, 9.273], [5.742, 5.144, 9.87], [3.598, 0.368, 7.869], [8.024, 10.09, 8.613], [1.349, 6.623, 11.147], [3.591, 8.358, 13.912], [4.524, 2.376, 6.18], [1.084, 0.961, 5.948], [5.212, 10.276, 5.863], [9.383, 9.387, 6.059], [1.525, 9.74, 11.186], [7.147, 2.671, 10.941], [3.63, 9.321, 16.836], [1.238, 4.073, 6.046], [2.177, 0.593, 8.658], [4.113, 4.438, 7.837], [0.34, 6.369, 16.39], [6.049, 7.687, 5.849], [1.372, 6.325, 9.527], [2.629, 0.649, 5.467], [8.283, 9.682, 10.174], [9.052, 10.178, 11.541], [6.734, 9.429, 7.85], [9.28, 9.691, 7.665], [1.032, 0.646, 7.536], [7.824, 3.87, 8.663], [1.816, 2.9, 12.159], [1.241, 8.191, 11.487], [10.432, 10.447, 5.366], [4.257, 4.004, 6.279], [8.547, 1.049, 12.223], [3.992, 3.297, 16.146], [5.16, 8.779, 13.641], [0.099, 10.492, 11.21], [0.467, 5.274, 8.677], [9.587, 6.029, 15.418], [8.913, 9.022, 12.672], [1.085, 9.262, 16.918], [6.55, 6.152, 6.162], [5.476, 9.716, 23.822], [7.942, 8.297, 22.479], [2.926, 9.84, 23.935], [3.427, 1.499, 18.179], [3.481, 6.016, 15.046], [0.135, 0.901, 21.938], [8.157, 2.816, 15.907], [10.449, 9.868, 23.978], [9.778, 1.294, 23.625], [8.716, 1.1, 17.058], [0.035, 7.985, 21.772], [3.723, 3.083, 20.512], [9.545, 4.631, 23.492], [9.364, 9.862, 19.339], [5.73, 6.857, 16.823], [5.854, 9.278, 15.026], [0.722, 1.305, 17.921], [0.103, 4.716, 21.769], [3.038, 6.498, 23.863], [7.966, 4.445, 22.308], [7.717, 0.672, 18.752], [0.542, 2.956, 23.772], [8.411, 6.323, 23.953], [6.698, 9.902, 22.252], [6.065, 1.731, 18.95], [7.262, 2.815, 13.717], [5.254, 5.138, 21.742], [1.093, 5.872, 18.231], [5.506, 1.241, 22.016], [9.238, 7.791, 19.768], [4.181, 8.18, 23.373], [1.871, 2.952, 22.246], [0.209, 0.84, 19.76], [2.694, 8.207, 21.959], [1.582, 9.903, 22.329], [0.498, 3.918, 18.188], [4.233, 0.994, 23.626], [4.452, 1.359, 19.938], [0.946, 2.711, 20.396], [9.603, 7.972, 23.53], [0.351, 6.383, 23.834], [5.432, 8.285, 21.704], [2.771, 4.745, 22.018], [8.921, 2.004, 19.853], [5.759, 1.684, 24.634], [3.93, 5.043, 20.042], [9.529, 5.776, 19.28], [8.628, 2.903, 24.334], [6.907, 6.272, 22.435], [9.824, 3.831, 19.781], [8.017, 0.813, 22.904], [2.918, 4.554, 18.2], [4.3, 4.881, 23.527], [5.983, 8.256, 19.603], [6.476, 9.735, 17.693], [1.627, 10.029, 20.29], [2.078, 6.127, 20.132], [3.457, 2.958, 23.696], [7.727, 7.676, 18.336], [7.34, 6.884, 20.543], [9.394, 4.466, 15.045], [5.53, 6.71, 23.809], [2.711, 1.089, 22.104], [1.664, 6.407, 22.264], [7.202, 5.417, 17.66], [7.01, 9.921, 20.293], [5.989, 4.236, 24.314], [2.708, 6.895, 17.382], [2.076, 2.771, 17.212], [4.377, 7.114, 19.5], [7.086, 8.318, 16.362], [6.818, 2.75, 23.394], [4.2, 1.321, 14.066], [6.398, 1.714, 15.909], [4.861, 4.348, 13.192], [2.703, 8.566, 18.958], [1.641, 1.471, 15.59], [0.015, 0.322, 16.144], [0.486, 9.481, 14.387], [4.268, 5.317, 16.784], [8.72, 9.178, 15.411], [4.089, 1.696, 11.441], [0.776, 3.08, 14.1], [5.768, 7.386, 13.103], [2.084, 8.063, 15.53], [6.407, 4.392, 16.002], [1.552, 4.026, 15.649], [5.505, 4.918, 18.635], [8.214, 6.519, 16.136], [0.521, 7.745, 18.931], [8.326, 3.776, 17.757], [4.403, 9.785, 19.63], [4.761, 0.486, 16.562], [4.153, 6.161, 13.185], [5.3, 3.058, 14.576], [9.845, 7.077, 14.177]]}, "structure_after_r2SCAN": {"cell_angstrom": [10.5, 10.5, 30.0], "elements": "Si Si O O Si O Si O Si Si O O O O O O Si O O Si O O Si O O O O O Si O O O O Si O O Si Si O O Si O Si Si O O Si Si O O O O O O Si O O O O O O O Si O O Si O Si Si O O Si O O O O O O Hf O Hf O O O Hf O O O O O O O Hf O O Hf O O O Hf O Hf Hf Hf Hf O Hf O Hf Hf O Hf O O O O O Hf O O Hf Hf O O Hf Hf O O O O O O O O O Hf Hf O O O Hf O Hf Hf O O O Ce O Zr O Zr O O Ce O Ce O O O O O O O Ce Zr Zr O", "tags": "010100001110000111011110010011111110011000011100010101100011100111101110222111122111211111221222111121221221211221212112212121111211122211211112111111111111111111111111", "positions_angstrom": [[4.026, 0.804, 6.336], [8.002, 2.51, 12.249], [7.85, 9.579, 5.49], [8.169, 5.771, 10.333], [6.425, 9.243, 6.247], [7.815, 1.216, 8.703], [9.622, 6.257, 6.165], [5.628, 2.714, 8.983], [4.008, 0.425, 12.463], [2.859, 2.531, 10.886], [2.502, 5.839, 11.996], [0.784, 2.546, 5.645], [5.471, 4.987, 5.696], [0.204, 5.222, 5.464], [9.85, 6.064, 7.784], [2.505, 10.311, 12.28], [7.168, 2.536, 9.314], [2.065, 9.816, 9.649], [6.724, 6.075, 7.757], [7.162, 5.314, 9.124], [10.256, 4.3, 9.763], [3.535, 3.889, 10.327], [9.414, 4.925, 10.994], [9.876, 7.841, 5.818], [8.093, 5.905, 5.655], [5.132, 9.761, 12.262], [2.8, 4.302, 5.584], [1.184, 4.244, 7.657], [9.433, 8.371, 13.957], [9.138, 3.711, 12.071], [10.416, 5.966, 11.704], [2.109, 1.903, 9.586], [9.592, 1.5, 14.721], [4.716, 4.024, 9.261], [5.716, 5.153, 9.868], [3.598, 0.368, 7.869], [8.024, 10.09, 8.613], [1.342, 6.523, 11.144], [3.63, 8.053, 13.581], [4.524, 2.376, 6.18], [1.084, 0.961, 5.948], [5.212, 10.276, 5.863], [9.383, 9.387, 6.059], [1.538, 9.643, 11.167], [7.125, 2.658, 10.923], [3.62, 8.886, 16.378], [1.238, 4.073, 6.046], [2.177, 0.593, 8.658], [4.113, 4.438, 7.837], [0.197, 6.119, 16.035], [6.049, 7.687, 5.849], [1.416, 6.273, 9.525], [2.629, 0.649, 5.467], [8.265, 9.637, 10.148], [9.02, 10.092, 11.519], [6.734, 9.429, 7.85], [9.28, 9.691, 7.665], [1.032, 0.646, 7.536], [7.809, 3.876, 8.66], [1.859, 2.795, 12.105], [1.37, 8.087, 11.458], [10.432, 10.447, 5.366], [4.257, 4.004, 6.279], [8.59, 1.017, 12.129], [3.908, 2.924, 15.954], [5.185, 8.471, 13.26], [0.088, 10.33, 11.252], [0.467, 5.274, 8.677], [9.359, 5.716, 15.227], [8.745, 8.928, 12.609], [1.134, 8.906, 16.636], [6.55, 6.152, 6.162], [5.281, 9.189, 23.48], [7.747, 7.77, 22.138], [2.732, 9.313, 23.593], [3.387, 1.022, 17.816], [3.86, 5.703, 14.791], [-0.013, 0.438, 21.617], [8.13, 2.471, 15.812], [10.255, 9.34, 23.636], [9.583, 0.766, 23.284], [8.684, 0.75, 16.914], [-0.147, 7.511, 21.44], [3.502, 2.563, 20.172], [9.35, 4.103, 23.151], [9.252, 9.479, 19.132], [5.653, 6.683, 17.149], [5.91, 8.826, 14.676], [0.704, 0.888, 17.653], [-0.123, 4.25, 21.439], [2.843, 5.97, 23.521], [7.771, 3.918, 21.967], [7.589, 0.23, 18.541], [0.347, 2.429, 23.43], [8.216, 5.796, 23.611], [6.503, 9.374, 21.91], [5.995, 1.352, 18.822], [7.296, 2.682, 13.678], [5.074, 4.585, 21.432], [0.983, 5.454, 17.843], [5.311, 0.714, 21.675], [9.192, 7.434, 19.504], [3.986, 7.652, 23.032], [1.676, 2.425, 21.904], [0.096, 0.452, 19.469], [2.499, 7.679, 21.618], [1.388, 9.376, 21.987], [0.358, 3.516, 17.836], [4.038, 0.466, 23.284], [4.336, 0.891, 19.644], [0.808, 2.298, 20.05], [9.408, 7.445, 23.188], [0.156, 5.856, 23.492], [5.255, 7.743, 21.362], [2.577, 4.217, 21.677], [8.806, 1.585, 19.6], [5.564, 1.156, 24.292], [3.716, 4.569, 19.768], [9.281, 5.385, 18.939], [8.434, 2.376, 23.992], [6.712, 5.744, 22.094], [9.668, 3.422, 19.43], [7.822, 0.286, 22.562], [2.81, 4.161, 17.918], [4.106, 4.353, 23.186], [5.759, 7.705, 19.215], [6.391, 9.501, 17.295], [1.467, 9.563, 19.956], [1.77, 5.561, 19.808], [3.262, 2.43, 23.355], [7.757, 7.501, 18.119], [7.034, 6.22, 20.056], [9.294, 4.126, 14.948], [5.335, 6.182, 23.468], [2.516, 0.561, 21.763], [1.47, 5.88, 21.923], [7.19, 5.195, 17.829], [6.826, 9.365, 19.953], [5.794, 3.709, 23.972], [2.586, 6.48, 17.01], [2.041, 2.395, 16.95], [4.044, 6.645, 19.268], [7.023, 7.984, 16.159], [6.624, 2.223, 23.053], [4.298, 1.07, 13.931], [6.362, 1.475, 15.735], [4.92, 3.953, 12.866], [2.542, 8.238, 18.51], [1.574, 1.163, 15.313], [-0.047, -0.04, 15.93], [0.408, 9.018, 14.157], [4.299, 4.972, 16.659], [8.714, 8.894, 15.342], [4.1, 1.548, 11.309], [0.691, 2.806, 13.938], [5.787, 7.129, 12.597], [2.116, 7.68, 15.147], [6.201, 4.224, 15.906], [1.528, 3.785, 15.458], [5.376, 4.467, 18.488], [8.02, 6.114, 16.058], [0.379, 7.322, 18.564], [8.151, 3.423, 17.682], [4.278, 9.318, 19.249], [4.699, 0.15, 16.192], [4.298, 5.784, 12.848], [5.321, 2.922, 14.486], [9.364, 6.755, 13.964]]}, "run_times": ["melt and quench of 2 cells with the learned potential PET-MAD, 64 runs (168 atoms): 3,961 to 6,236 s each on 4 vCPUs (AMD EPYC, Intel Xeon).", "r²SCAN relaxation, 126 runs (168 atoms): 419 to 7,261 s each on 16 vCPUs (AMD EPYC, Intel Xeon).", "HSE06 single point, 4 runs (168 atoms): 572 to 2,660 s each on 16 vCPUs (AMD EPYC, Intel Xeon).", "r²SCAN relaxation, with no result as it passed its time limit: 21,604 s on 16 vCPUs (AMD EPYC)."]}